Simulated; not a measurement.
{"formula": "YF3", "space_group": "Pnma", "property": "point defect", "of": {"defect": "S on F's site", "site": ["F", "4c", 0.4775, 0.25, 0.912]}, "method": {"name": "r²SCAN supercell at one k-point, searched from several starting structures in PBEsol, relaxed in VASP, given its energies by single points in our DFT code, corrected for its size, and set against HSE06's band edges, with VASP's changes of energy in a larger supercell of 192 atoms", "program": "VASP 6.6.1 for the supercells' structures, with our DFT code for their energies, our DFT code for the band edges and the permittivity, and pydefect 0.10.1 for the correction", "known_error": "Twenty-four acceptors' levels were 0.26 eV from measured ones on average, and mostly too deep; formation energies were 0.5 eV off for Schottky and Frenkel pairs, nearly all in halides, and a like calculation of neutral oxygen vacancies was 0.8 eV off; those tests had no larger supercell, with which 21 acceptors' error fell from 0.22 to 0.16 eV. All those tests but the oxygen vacancies' had VASP's energies for the supercells, and not our DFT code's. The cells weren't relaxed again in our DFT code, which would usually change the energies only slightly. A capture's relaxation and emission peak are more sensitive to that."}, "notes": ["The remaining notes are on the crystal's structure and ground state.", "The gap of a halide in r²SCAN is typically 25 to 35% too narrow, by our tests."], "values": {"host_band_gap_eV": 10.26, "stable_charges": [3, 2, 1, 0, -1], "further_charges_may_be_stable": true, "transition_levels": [{"charges": "+3/+2", "above_valence_band_eV": 2.78, "below_conduction_band_eV": 7.48}, {"charges": "+2/+1", "above_valence_band_eV": 2.85, "below_conduction_band_eV": 7.41}, {"charges": "+1/0", "above_valence_band_eV": 3.41, "below_conduction_band_eV": 6.85}, {"charges": "0/-1", "above_valence_band_eV": 5.21, "below_conduction_band_eV": 5.05}], "formation_energy_with_fermi_level_at_valence_band_top_eV": {"+3": -6.2, "+2": -3.42, "+1": -0.57, "0": 2.83, "-1": 8.04}, "formation_energy_with_fermi_level_in_mid_gap_eV": 2.83, "growth_for_these_energies": {"favours_the_defect": "most", "chemical_potentials_from_elements_at_0_K_eV": {"S": 0.0, "F": -3.95}, "in_equilibrium_with": ["elemental S", "solid YSF from the Materials Project"]}, "unpaired_electrons": {"+3": 0, "+2": 1, "+1": 0, "0": 1, "-1": 0}, "capture_of_a_carrier": {"charge_before": -1, "captures": "hole", "zero_phonon_line_eV": 5.21, "relaxation_energy_eV": 1.29, "mean_phonon_energy_meV": 47, "huang_rhys_factor": 27.5, "classical_barrier_to_nonradiative_capture_eV": 2.99, "emission_peak_if_radiative_eV": 3.92, "emission_width_at_300_K_eV": 0.68}}, "structure": {"cell": {"a": 6.378, "b": 6.862, "c": 4.375}, "sites": [["Y", "4c", 0.1311, 0.25, 0.0621], ["F", "4c", 0.4775, 0.25, 0.912], ["F", "8d", 0.1653, 0.5632, 0.8798]], "relaxed_in": "r²SCAN", "starting_structure": "a measured one from the Crystallography Open Database"}, "ground_state": {"method": "r²SCAN", "program": "our DFT code", "energy_above_hull_meV_per_atom": 0, "magnetic_order": "none"}, "notes_on_the_results": {"notes": ["Charges from +3 to −1 were calculated, in a supercell of 96 atoms whose images lie 10.3 Å apart. There, at one mean-value k-point, away from Γ, VASP relaxed 64 defect structures with PBEsol, and then, with r²SCAN, the best at each charge that the defect held. A relaxation stops, often at its first step in the second functional, once it is predicted to gain under 4 meV more in the first or 8 meV in the second, and that gain is counted. One that runs out of steps may have up to 50 meV left. The size correction (after Kumagai and Oba) uses a static permittivity of 9.2 to 14.1 by axis. Each of two sites of F had its own search through the charges. The numbers here are for the site F1, on which the defect costs least in r²SCAN, to within 0.05 eV, at a charge of 0.", "Aligned by the mean electrostatic potential, HSE06's valence-band top lies 1.10 eV below r²SCAN's, and its conduction-band bottom 0.48 eV above r²SCAN's, whose gap is 8.68 eV with the supercell's settings. Unless it is said below, a deep level stays put while those edges move, so its depth changes by that edge's shift.", "The formation energies and levels are from single points in our DFT code with r²SCAN, at the same k-point, on the structures that VASP relaxed: the perfect cell's and the defect's at charges of +3, +2, +1, 0 and −1. The elements' energies are our DFT code's too, as the chemical potentials are. The structures, the spins, the orbitals that decide which states count, the changes in the larger supercell and the relaxation that follows a capture are VASP's. So are r²SCAN's own gap and band edges above, and the energy by which the perfect crystal traps a carrier, which therefore compares only roughly with the energies here. Any other structure's energy is VASP's, plus the two codes' difference at the nearest of those charges.", "With r²SCAN, VASP also relaxed the states that are stable or nearly so in a larger supercell, of 192 atoms whose images lie 13.7 Å apart, and corrected them likewise. That changed their energies by −0.13 eV at +3, −0.06 eV at +2, −0.01 eV at +1, −0.04 eV at 0 and −0.02 eV at −1. The results include those changes, while the structures, the relaxation that follows a capture and any other state's energy are the first cell's. Counting from the valence-band top, the first cell alone gave (+3/+2) at 2.71 eV; (+2/+1) at 2.80 eV; (+1/0) at 3.44 eV; (0/−1) at 5.19 eV.", "At a charge of −1, it has 3 Y at 2.48 to 2.53 Å and 8 F at 2.82 to 2.98 Å, where F had 3 Y at 2.29 to 2.50 Å and 8 F at 2.58 to 2.81 Å. At a charge of 0, with one unpaired electron and 77% of the atoms' spin on one S, it has 3 Y at 2.56 to 2.63 Å and 10 F at 2.73 to 3.03 Å, where F had 3 Y at 2.29 to 2.50 Å and 10 F at 2.58 to 2.93 Å. At a charge of +1, it has 6 F at 1.78 to 2.97 Å, where F had 3 Y at 2.29 to 2.50 Å and 6 F at 2.58 to 2.77 Å, and lies 0.4 Å off the site. At a charge of +2, with one unpaired electron and 66% of the atoms' spin on one S, it has 5 F at 1.85 to 2.74 Å, where F had 3 Y at 2.29 to 2.50 Å and 6 F at 2.58 to 2.77 Å, and lies 0.7 Å off the site, and one F atom has moved 0.9 Å towards the defect's site. At a charge of +3, it has 3 F at 1.69 to 1.87 Å, where F had 3 Y at 2.29 to 2.50 Å and 6 F at 2.58 to 2.77 Å, and lies 1.5 Å off the site.", "At a charge of −1 the defect can capture a hole from the valence-band top, which frees 5.21 eV. The atoms then move, by 2.3 amu^½ Å in mass-weighted distance, and give 1.29 eV to phonons, so the emission peaks at 3.92 eV. Of that relaxation, 0.55 eV is the correction for the cell's size, mostly for the ions' polarisation beyond it. The motion and its forces are only those within the cell. By the forces that set off that motion, the phonons' mean energy is 47 meV, and so the Huang–Rhys factor is 28. That makes the band 0.58 eV wide at half its height in the cold, and 0.68 eV at 300 K. The two states' parabolas cross 3.0 eV up, which is the classical barrier to capture without light. Any error in HSE06's gap passes into these energies. Stiff modes rule the phonons' mean energy, so the Huang–Rhys factor is a lower bound. The hole is taken from its band's edge, though by this method it first traps itself in this crystal, by 1.57 eV, which would lower the zero-phonon line by as much. In our tests in GaN, this method's emission peaks were 0.15 to 0.9 eV too low.", "The levels on the other site are only for information, and are from r²SCAN's energies in the first supercell, counted from HSE06's valence-band top. On F2 it costs 0.31 eV more in mid-gap, and has (+3/+2) at 3.11 eV; (+2/+1) at 3.13 eV; (+1/0) at 3.79 eV; (0/−1) at 4.75 eV.", "F₂ is taken as no richer than at 1000 K and 1 bar, and all else is at 0 K. With the Fermi level less than 2.07 eV above the valence-band top, or less than 2.21 eV below the conduction-band bottom, its energy is below zero, so it would form until it had pushed the Fermi level back.", "The size correction reaches 1.9 eV in the first supercell, so the energy at a charge of +3 is less sure. The charge +2 is stable by only 0.04 eV, which is within this method's error, so it may not be stable at all. No charge more positive than +3 was calculated, though it may reach one, so a level may be missing, and the formation energy too high. Only the nearest neighbours are listed, so longer bonds may be left out. An element's sites are numbered in the order in which the structure lists them. HSE06 often makes so wide a gap too narrow, by a few tenths of an eV or, in the widest, by over 2 eV, so levels may lie further from one edge or both than is given, and one just inside the true gap may be missed. The edges' error also passes into the formation energies of charged states, and of those with a shallow or localised carrier."]}, "run_times": {"this_property": ["Our DFT code, r²SCAN single point, 7 runs: from 8 s (96 atoms, 1 k-point) to 2.2 min (96 atoms, 1 k-point, spin-polarised, charged cell) on 4 vCPUs (Intel Xeon), summing to 7.8 min.", "Our DFT code, HSE06 single point with band energies (16 atoms, 45 k-points, bands at 8 k-points): 62 s on 16 vCPUs (AMD EPYC).", "Our DFT code, r²SCAN single point with band energies (16 atoms, 108 k-points, bands at 4 k-points): 7 s on 4 vCPUs (AMD EPYC).", "Our DFT code, r²SCAN DFPT Γ-point phonons, permittivity and Born charges with their ground state (16 atoms, 48 k-points, further k-points of its own for the field's response): 24 s on 16 vCPUs (AMD EPYC).", "pydefect, finite-size charge corrections, 71 runs: 2 to 6 s each on 4 vCPUs, summing to 2.9 min.", "Its runs, timed or not, include those on the perfect crystal, and any on an element, but not those behind its hull of competing phases."]}}